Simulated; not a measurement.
{"formula": "C9H12N8", "space_group": "P-1", "property": "spin–orbit splittings at the band edges", "method": {"name": "r²SCAN with spin–orbit coupling", "program": "dft", "known_error": "In our tests on 11 semiconductors with no atom heavier than tellurium, r²SCAN's split-off energies were typically 5% under the measured ones (in Carrier and Wei, arXiv:cond-mat/0403409), while its gaps are usually too narrow, and its spin splittings have had only one test against measurement (Sakano et al., arXiv:1205.3005)."}, "notes": ["The bands, and so the gap, were made self-consistent with spin–orbit coupling, with no atom moved.", "The crystal has an inversion, which with time reversal keeps every level twofold, so no band's spins are split.", "Coordinates of k are in the reciprocal axes of the conventional cell.", "The remaining notes are on the crystal's structure and ground state.", "In a crystal of molecules, the gap in r²SCAN+rVV10 was typically 35 to 45% narrower than by G₀W₀ in our tests."], "structure": {"cell": {"a": 6.766, "b": 7.244, "c": 11.964, "alpha": 85.8, "beta": 78.97, "gamma": 64.12}, "sites": [["C", "2i", 0.0282, 0.1199, 0.2456], ["C", "2i", 0.0773, 0.6528, 0.7539], ["C", "2i", 0.112, 1.0011, 0.3352], ["C", "2i", 0.1421, 0.8136, 0.1405], ["C", "2i", 0.2146, 0.7871, 0.3217], ["C", "2i", 0.2302, 0.5437, 0.0248], ["C", "2i", 0.2986, 0.1758, 0.6139], ["C", "2i", 0.31, 0.6539, 0.4164], ["C", "2i", 0.424, 0.9779, 0.7685], ["H", "2i", 0.0175, 0.8942, 0.9199], ["H", "2i", -0.0178, 0.5958, 0.8196], ["H", "2i", 0.0849, 0.5932, 0.6715], ["H", "2i", 0.1075, 0.0724, 0.4126], ["H", "2i", 0.2114, 0.5694, 0.4498], ["H", "2i", 0.2454, 0.592, 0.7736], ["H", "2i", 0.3115, 0.7442, 0.4848], ["H", "2i", 0.3519, 0.1243, 0.9182], ["H", "2i", 0.4002, 0.3342, 0.2439], ["H", "2i", 0.4234, 0.2071, 0.3722], ["H", "2i", 0.4801, 0.5413, 0.3854], ["H", "2i", 0.5053, 0.8558, 0.9224], ["N", "2i", 0.0466, 0.0221, 0.1494], ["N", "2i", 0.1407, 0.7404, 0.0411], ["N", "2i", 0.2292, 0.6946, 0.2258], ["N", "2i", 0.258, 0.2186, 0.5217], ["N", "2i", 0.3039, 0.3699, 0.0005], ["N", "2i", 0.3262, 0.1581, 0.7185], ["N", "2i", 0.4179, 0.984, 0.88], ["N", "2i", 0.4817, 0.2041, 0.2863]], "relaxed_in": "r²SCAN+rVV10", "starting_structure": "a measured one from the Crystallography Open Database"}, "values": {"r²SCAN_gap_without_the_coupling_eV": 3.16, "r²SCAN_gap_with_the_coupling_eV": 3.16, "valence_top_at": "near k = (0.54, 0.29, 0.08)", "conduction_bottom_at": "Γ", "valence_spin_splitting_meV": 0, "valence_spin_splitting_coefficient_α_eV_Å": 0, "conduction_spin_splitting_meV": 0, "conduction_spin_splitting_coefficient_α_eV_Å": 0}, "ground_state": {"method": "r²SCAN+rVV10", "program": "dft", "energy_above_hull_meV_per_atom": 140, "magnetic_order": "none"}, "notes_on_the_results": {"notes": ["Without the coupling, neither edge is a threefold level that lies clear of the other bands, so no split-off energy is given.", "The remaining notes are on the crystal's structure and ground state.", "Its volume ends 8% smaller than in the measured structure from which it began. The calculation leaves out thermal and zero-point expansion."]}, "run_times": {"this_property": ["r²SCAN single point, 2 runs (58 atoms): 10 s (24 k-points) and 12 s (90 k-points) on 16 vCPUs (AMD EPYC).", "r²SCAN single point with band energies, 3 runs (58 atoms, 24 k-points): from 8 s (bands at 15 k-points) to 27 s (bands at 89 k-points) on 16 vCPUs (AMD EPYC), summing to 46 s.", "r²SCAN+SOC single point with band energies (58 atoms, 24 k-points, with a search for the band edges over many further k-points): 26 s on 16 vCPUs (AMD EPYC).", "Together these used 25 vCPU-minutes."]}}